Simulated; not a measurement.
{"title": "Diffusion of Zn through TiSi, by Si vacancies", "series": ["Guests in TiSi, on the Si site", "Zn in silicides, on a non-metal's site"], "method": "Plane-wave PAW DFT in our DFT code, in a neutral periodic cell of the ideal crystal, of fixed size, at 0 K, with no zero-point energy or spin–orbit coupling. The learned potential PET-MAD-S 1.6 proposed starting structures, and gives none of the values. r²SCAN relaxed them with quicker settings: a 2×2×2 k-mesh, a smearing of 0.2 eV, coarser grids, larger cores for a host's late metals, and plane waves that fade out around 390 eV. r²SCAN's energies are single points at those structures, on a 6×6×5 mesh (interpolated from a coarser one) with that cutoff at 390 eV and a search for lower electronic and magnetic states, and are extrapolated from a smearing of 0.1 eV to none. PBEsol, RPBE and optB86b-vdW gave single points on the coarse mesh, with spin only where r²SCAN has moments and with those structures stretched to each one's own lattice, and take r²SCAN's correction for the mesh.", "search": "The potential found 20 forms and tried 95 paths between them. r²SCAN then made 17 relaxations, screened the saddles that could matter by single points, and made 8 climbing-image elastic bands, from bent starts. No saddle's vibrations were calculated. The search allows one vacancy, within 5.0 Å of the guest, and at most one host atom on a wrong site, so it leaves out clusters of vacancies. This is diffusion through the perfect lattice, while in a real film grain boundaries are often much faster.", "definitions": "The migration barrier is the highest saddle of the lowest path found on which the guest can travel without end, over the defect's lowest form. The pair has to travel as a whole, so the vacancy must also get round the guest, or leave it and come back. A binding energy is positive where the two attract. The activation energies are the highest saddle over the lone guest on its site, with and without the cost of making the vacancy, and hold at low temperature while few guests are paired. But where a vacancy costs less than the binding energy, most guests on these sites are paired in equilibrium, so the one with equilibrium vacancies counts from the pair, and equals the migration barrier. Clusters aren't allowed for. A guest that prefers another sort of site has to pay that difference too. A removed host atom goes to a reservoir at either of two limits. Each is where the host meets that pure element (hexagonal close-packed Ti; diamond-cubic Si) or, if that comes first, where the other element's vacancies cost nothing. Each method has its own limits, which are named as in r²SCAN. These are outer bounds, which ignore antisites, the host's other compounds and any that the guest would form. A relaxation volume is by how much the defect would swell the crystal at a fixed shape (which the bulk modulus also assumes), and directions are on the conventional cell's three axes.", "known_errors": "Against measurements, the main method's activation energies with equilibrium vacancies, taken at a pure element's chemical potential or midway between the two and not at these records' narrower limits, were 51% off on average (2.25 eV, and at worst 101% too high, for Mo in MoSi₂) for 10 cases in TiC, ZrC, NbC, NiAl, MoSi₂, TiSi₂, CoSi₂ and TiN, and 9 were too high. That misses our mark for the values. The other functionals erred alike. The cell's size and the search's limits explain a part. The rest, which wasn't tested, is probably that real samples are off stoichiometry, and diffuse by clusters of defects or along boundaries. So diffusion in a real film may be many decades faster. The barrier wasn't checked apart from the other terms. In tests, a final mesh 1.6 times as dense moved 9 barriers by 0.01 eV on average (0.4% of their size, and 0.03 eV at most), and 21 vacancies' formation energies by 0.03 eV on average (1.4% of their size, and 0.13 eV at most). Cells of twice the size moved 14 barriers by 0.09 eV on average (3.0% of their size, and 0.39 eV at most), and 12 vacancies' formation energies by 0.07 eV on average (2.3% of their size, and 0.29 eV at most). VASP in our DFT code's place moved 7 barriers by 0.01 eV on average (0.3% of their size, and 0.02 eV at most), and 4 vacancies' formation energies by 0.01 eV on average (0.3% of their size, and 0.02 eV at most). The search can miss a lower path or form. Of 53 routes that a test searched again, twice as hard and with other potentials, 4 ended with a saddle or a resting form over 0.1 eV lower, and 2 with one that much higher, by up to 23% of the barrier. Binding energies are less sure in proportion. The denser mesh moved 7 of them by 0.03 eV on average (9% of their size, and 0.06 eV at most), and the larger cells moved 10 by 0.04 eV (10%, and 0.14 eV at most).", "host": {"name": "TiSi", "structure": "FeB type", "space_group": "Pnma (62)", "r²SCAN lattice constants, Å": [6.507, 3.631, 4.99], "r²SCAN bulk modulus, GPa": 155, "supercell": "96 sites, at least 11.91 Å from their images", "formation energy, eV per atom": {"r²SCAN": -0.81, "PBEsol": -0.85, "RPBE": -0.74, "optB86b-vdW": -0.77}, "r²SCAN mean Bader charges, e": {"Ti": 1.26, "Si": -1.26}, "r²SCAN chemical potentials, in eV from the pure elements'": {"Ti-rich": {"Ti": 0.0, "Si": -1.61}, "Si-rich": {"Ti": -1.61, "Si": 0.0}}}, "values": {"migration barrier, eV": {"r²SCAN": 3.01, "PBEsol": 2.91, "RPBE": 2.74, "optB86b-vdW": 2.82}, "vacancy's formation energy, eV": {"against pure Si": {"r²SCAN": 2.82, "PBEsol": 3.01, "RPBE": 2.55, "optB86b-vdW": 2.8}, "Ti-rich": {"r²SCAN": 1.21, "PBEsol": 1.3, "RPBE": 1.07, "optB86b-vdW": 1.25}, "Si-rich": {"r²SCAN": 2.82, "PBEsol": 3.01, "RPBE": 2.55, "optB86b-vdW": 2.8}}, "activation energy with equilibrium vacancies, eV": {"Ti-rich": {"r²SCAN": 4.26, "PBEsol": 4.25, "RPBE": 3.85, "optB86b-vdW": 4.11}, "Si-rich": {"r²SCAN": 5.87, "PBEsol": 5.96, "RPBE": 5.33, "optB86b-vdW": 5.65}}, "binding energy of the lowest pair, eV": {"r²SCAN": -0.04, "PBEsol": -0.04, "RPBE": -0.04, "optB86b-vdW": -0.03}, "activation energy at a fixed concentration of vacancies, eV": {"r²SCAN": 3.05, "PBEsol": 2.96, "RPBE": 2.78, "optB86b-vdW": 2.85}, "r²SCAN binding energy of a pair 4.99 Å apart, eV": -0.04, "the path's highest hop that moves the guest": {"in which": "the guest moves 3.3 Å", "its top over the lowest pair, eV": {"r²SCAN": 2.89, "PBEsol": 2.77, "RPBE": 2.6, "optB86b-vdW": 2.67}}, "directions": "That barrier is for travel along [1 0 0] or any equivalent. A vacancy that goes further than 5.0 Å from the guest wasn't tried, and might open more directions at that barrier.", "migration barrier in all three dimensions (an upper bound), eV": {"r²SCAN": 3.1, "PBEsol": 2.99, "RPBE": 2.86, "optB86b-vdW": 2.9}, "agreement": "r²SCAN, PBEsol, RPBE and optB86b-vdW put the migration barrier from 2.74 to 3.01 eV, a spread of 9% of r²SCAN's value."}, "rates": {"about": "Each is log₁₀ of a rate in s⁻¹, as ν exp(−E/kT) with that functional's energy. ν is 6.8 THz, the frequency in a sine-shaped well of the limiting hop's r²SCAN height, length and mass. That leaves out the entropy and the number of equivalent hops, which can add two or more decades, and an error of 0.1 eV is 0.75 decades at 400 °C.", "one pair's passages over the highest saddle": {"100 °C": {"r²SCAN": -27.8, "PBEsol": -26.5, "RPBE": -24.2, "optB86b-vdW": -25.2}, "400 °C": {"r²SCAN": -9.7, "PBEsol": -9.0, "RPBE": -7.7, "optB86b-vdW": -8.3}, "800 °C": {"r²SCAN": -1.3, "PBEsol": -0.9, "RPBE": -0.1, "optB86b-vdW": -0.4}}}, "the lowest form, in r²SCAN": {"form": "The guest is on a site of Si, 0.05 Å from its centre. Empty site: Si (4.9 Å from the guest).", "guest's nearest atoms' distances, Å": {"Si": [2.38, 2.38], "Ti": [2.61, 2.61, 2.61, 2.62, 2.62, 2.8, 2.83]}, "guest's Bader charge, e": -0.94, "guest's Bader volume, Å³": 17.1, "guest's moment, μB": 0.0, "relaxation volume, Å³": -0.7, "atoms around the guest (x y z from it, Å)": "Si -0.57 -1.79 1.47; Si -0.57 1.79 1.47; Ti -1.44 1.86 -1.13; Ti 0.88 0.00 -2.46; Ti -1.44 -1.86 -1.13; Ti 1.85 -1.86 0.14; Ti 1.85 1.86 0.14; Ti 0.85 0.00 2.67; Ti -2.44 0.00 1.44; Si 3.21 0.00 -0.99; Si -3.22 0.00 -0.99"}, "the highest saddle, in r²SCAN": {"on a hop in which": "an atom of Si moves 3.32 Å", "that atom's nearest atoms' distances, Å": {"Ti": [2.27, 2.28, 2.52, 2.69, 2.77]}, "guest's nearest atoms' distances, Å": {"Si": [2.37, 2.39], "Ti": [2.58, 2.6, 2.62, 2.62, 2.63, 2.79, 2.8]}, "guest's Bader charge, e": -1.02, "guest's Bader volume, Å³": 17.5, "guest's moment, μB": 0.01, "relaxation volume, Å³": 7.8, "atoms around the guest (x y z from it, Å)": "Si -0.54 -1.79 1.46; Si -0.55 1.80 1.47; Ti -1.44 1.87 -1.06; Ti 0.92 -0.01 -2.43; Ti -1.46 -1.87 -1.11; Ti 1.86 -1.83 0.12; Ti 1.86 1.85 0.12; Ti -2.42 0.00 1.38; Ti 0.89 0.00 2.65; Si 3.25 0.02 -1.01; Si -3.25 0.06 -1.13"}, "path": {"about": "Energies here are r²SCAN's with the quicker settings, over form A, which is the lowest with the final ones. These hops can be repeated without end, and each round advances the guest by 3.25 Å along [1 0 0] on average.", "forms": {"A": {"energy, eV": 0.0, "form": "The guest is on a site of Si, 0.05 Å from its centre. Empty site: Si (4.9 Å from the guest)."}, "B": {"energy, eV": 0.04, "form": "The guest is on a site of Si, 0.04 Å from its centre. Empty site: Si (4.0 Å from the guest)."}, "C": {"energy, eV": 0.04, "form": "The guest is on a site of Si, 0.03 Å from its centre. Empty site: Si (4.9 Å from the guest)."}, "D": {"energy, eV": 0.15, "form": "The guest is on a site of Si, 0.05 Å from its centre. Empty site: Si (3.4 Å from the guest)."}, "E": {"energy, eV": 0.13, "form": "The guest is on a site of Si, 0.06 Å from its centre. Empty site: Si (3.4 Å from the guest)."}, "F": {"energy, eV": 0.05, "form": "The guest is on a site of Si, 0.03 Å from its centre. Empty site: Si (4.1 Å from the guest)."}}, "hops": [{"from": "A", "to": "B", "in which": "an atom of Si moves 2.16 Å", "top, eV": 0.85}, {"from": "B", "to": "C", "in which": "an atom of Si moves 3.32 Å", "top, eV": 3.0}, {"from": "C", "to": "D", "in which": "an atom of Si moves 2.17 Å", "top, eV": 0.95}, {"from": "D", "to": "E", "in which": "the guest moves 3.3 Å", "top, eV": 2.85}, {"from": "E", "to": "F", "in which": "an atom of Si moves 2.18 Å", "top, eV": 0.93}, {"from": "F", "to": "B", "in which": "an atom of Si moves 3.32 Å", "top, eV": 2.95}, {"from": "B", "to": "A", "in which": "an atom of Si moves 2.16 Å", "top, eV": 0.85}]}, "run_times": ["r²SCAN relaxation of the perfect supercell, in our DFT code (96 atoms): 67 s on 16 vCPUs (AMD EPYC).", "r²SCAN single points at the full cutoff, on the fine mesh with a search for lower electronic states, and on the coarse mesh, in our DFT code, 9 runs (95 to 96 atoms): 22 to 42 s each on one H100.", "single points in PBEsol, RPBE, optB86b-vdW, in our DFT code, 4 runs (95 to 96 atoms): 9 to 116 s each on one H100.", "relaxations of a reference crystal or molecule in each functional, in our DFT code, 8 runs (2 to 8 atoms): 5 to 53 s each on 8 vCPUs (AMD EPYC).", "a search for forms and paths with the learned potential PET-MAD-S 1.6, which only proposes structures (95 atoms): 1,189 s on 8 vCPUs (AMD EPYC).", "a stretch of the search for the lowest path, which is many r²SCAN relaxations and elastic bands, in our DFT code (95 atoms): 136 s on one H100.", "a search for single sites' forms with the learned potential PET-MAD-S 1.6, which only proposes structures, 2 runs (95 to 96 atoms): 50 to 282 s each on 4 vCPUs (Intel Xeon).", "r²SCAN relaxations of one site, in our DFT code, 2 runs (95 to 96 atoms): 60 to 70 s each on 8 vCPUs (AMD EPYC, Intel Xeon 6975P-C)."]}